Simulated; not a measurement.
{"formula": "HgNbS4", "space_group": "P-1", "property": "relaxed structure and formation energy", "method": {"name": "r²SCAN+rVV10", "program": "our DFT code"}, "notes": ["The values with spin–orbit coupling rest on a further run, with no atom moved. All the others leave it out. In our tests on six compounds, our DFT code and VASP differed by 0.01 eV per atom on average in the coupling's effect on the formation energy.", "The hull is built from a list of measured and predicted phases of these elements, in the same method. Most of those were relaxed by a learned potential and then loosely by DFT, which in a few left the potential's cell as it was.", "In our tests the cohesive energies of 22 transition metals missed by 0.4 eV per atom on average, and a compound carries its elements' errors in proportion.", "A label such as S1 counts that element's sites, in the structure's order.", "Our list of phases has no other structure of this formula, so none was compared.", "Without spin–orbit coupling, a narrow gap in r²SCAN+rVV10 of a compound of Sb, Te, Hg or Tl can be too wide as well as too narrow."], "caution": "Some of these results are doubtful; see the notes after them.", "values": {"formation_energy_eV_per_atom": -0.584, "energy_above_hull_meV_per_atom": 145, "cohesive_energy_eV_per_atom": 3.89, "band_gap_eV": 0.8, "gap_is_direct": false, "least_direct_gap_eV": 0.88, "density_g_per_cm3": 4.99, "volume_Å3_per_atom": 23.4, "magnetic_order": "none", "formation_energy_with_spin_orbit_eV_per_atom": -0.572, "band_gap_with_spin_orbit_eV": 0.76, "least_direct_gap_with_spin_orbit_eV": 0.87, "dimensions_of_bonding": 3, "is_polar": false, "nearest_neighbours_Å": {"S–S": 2.06, "Nb–S": 2.49, "Hg–S": 2.98}, "neighbours": {"Hg": "4 S at 2.98 to 3.40 Å and 2 Hg at 3.30 and 3.33 Å [HgS₄, with angles of 56 to 128°; 3 more S at 3.93 to 4.01 Å]", "Nb": "8 S at 2.49 to 2.59 Å and 1 Nb at 2.91 Å", "S1": "1 S at 2.06 Å, 2 Nb at 2.55 Å and 1 Hg at 3.40 Å", "S2": "1 S at 2.06 Å, 2 Nb at 2.58 and 2.59 Å and 1 Hg at 3.07 Å", "S3": "1 S at 2.09 Å, 2 Nb at 2.49 and 2.50 Å and 1 Hg at 2.98 Å", "S4": "1 S at 2.09 Å, 2 Nb at 2.50 and 2.51 Å and 1 Hg at 3.39 Å"}, "lowest_mixture_of_other_formulas": [{"formula": "NbS3", "space_group": "P2_1/m", "share_of_atoms": 0.667, "formation_energy_eV_per_atom": -0.973, "structure_is_from": "the Materials Project"}, {"formula": "HgS", "space_group": "P3_221", "share_of_atoms": 0.333, "formation_energy_eV_per_atom": -0.242, "structure_is_from": "the Materials Project"}], "energy_above_that_mixture_meV_per_atom": 145}, "structure": {"cell": {"a": 6.271, "b": 7.005, "c": 6.982, "alpha": 103.23, "beta": 101.15, "gamma": 103.16}, "sites": [["Hg", "2i", 0.2464, 0.45, 0.5485], ["Nb", "2i", 0.2683, 1.0005, 0.0004], ["S", "2i", 0.0155, 0.8754, 0.2182], ["S", "2i", 0.0949, 0.3007, 0.0819], ["S", "2i", 0.4073, 0.9055, 0.6913], ["S", "2i", 0.4764, 0.7823, 0.1511]], "relaxed_in": "r²SCAN+rVV10", "before_relaxation": {"source": "a calculated one from the Alexandria database", "space_group": "P-1", "cell": {"a": 6.318, "b": 7.594, "c": 7.763, "alpha": 95.12, "beta": 102.28, "gamma": 104.44}, "sites": [["Hg", "2i", 0.2238, 0.4494, 0.4573], ["Nb", "2i", 0.2338, 0.9998, 0], ["S", "2i", 0.0172, 0.8673, 0.2184], ["S", "2i", 0.0946, 0.2801, 0.0386], ["S", "2i", 0.406, 0.9144, 0.7393], ["S", "2i", 0.4839, 0.8126, 0.1533]]}}, "notes_on_the_results": {"notes": ["DFT reaches this structure both by itself and after a learned potential has taken the relaxation's first steps. No distortion of lower symmetry was looked for, except any that an order of spins or orbitals brings, so the crystal may be unstable against one.", "The crystal's relaxation moved far from the starting structure.", "Through its 4 S, Hg shares an edge with 1 Nb, and corners with 6 Nb. Through its 8 S, Nb shares faces with 2 Nb, an edge with 1 Hg, and corners with 6 Hg.", "The crystal's strongest bonds, judged by their lengths, formed layers before its relaxation, and now form a three-dimensional network. A bond that joins them, Hg–S, has shortened from 3.91 to 3.39 Å.", "The formation energy is relative to solid Hg, bcc Nb and orthorhombic S₈.", "No moments survive from a start with parallel spins.", "The band gap is indirect, from the zone-boundary point k = (−0.5, 0.5, 0.5) to the zone-boundary point k = (0, 0.5, −0.5). The least direct gap lies at the zone-boundary point k = (0.5, 0, −0.5). Here k is in the reciprocal axes of the conventional cell."], "on_the_method": {"known_error": "On compounds with a large volume per atom in our tests, it missed measured formation enthalpies by 0.06 eV per atom and volumes by 1.7% on average. Its competing phases and elements may have used any of our builds. Put on one zero, their energies agreed within 0.13 meV per atom in nine of ten, but about one magnetic run in fifty ended in another state."}}, "run_times": {"relaxation_and_ground_state": ["The learned potential PET-MAD, first guess at the structure, which DFT may not use (12 atoms): 17 s on 4 vCPUs (Intel Xeon).", "Our DFT code, r²SCAN+rVV10 single point, 4 runs (12 atoms): from 6 s to 12 s (both of those: 6×6×6 k-mesh) on 16 vCPUs, summing to 33 s.", "Our DFT code, r²SCAN+rVV10 single point (12 atoms, 48 k-points): 16 s on 4 vCPUs (Intel Xeon).", "Our DFT code, r²SCAN+rVV10 relaxation, 5 runs (12 atoms): from 11 s (36 k-points, 8 steps) to 28 s (80 k-points, 10 steps) on 16 vCPUs (Intel Xeon), summing to 90 s.", "Our DFT code, r²SCAN+rVV10 single point with band energies, 2 runs (12 atoms, 96 k-points): 13 s (bands at 51 k-points) and 16 s (bands at 251 k-points) on 16 vCPUs (Intel Xeon).", "Our DFT code, r²SCAN+rVV10+SOC single point with band energies (12 atoms, 48 k-points, bands at 14 k-points): 16 s on 16 vCPUs (Intel Xeon).", "Together these used 47 vCPU-minutes."]}}